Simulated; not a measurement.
{"formula": "CdFe2I8", "space_group": "C2/m", "property": "Bader charges", "method": {"name": "r²SCAN+U+rVV10 (U = 2.5 eV on Fe), with Bader's analysis of the density", "program": "our DFT code", "known_error": "In our tests on over 100 crystals, our DFT code's and VASP's mean charges of an element differed by 0.01 e in the median, and by about 0.3 e at most, in perchlorates, where our DFT code's match a calculation with all the electrons."}, "notes": ["A Bader charge is not an oxidation state: in a salt it's usually smaller, and in an alloy it also counts how the atoms share the space.", "Our own script averages the atoms' charges, and gives any maximum of the density on a bond between two like atoms of a non-metal or metalloid to those atoms.", "The values leave out spin–orbit coupling.", "The remaining notes are on the crystal's structure and ground state.", "In our tests on five chlorides and bromides, the gap in r²SCAN with a U was up to 1.5 eV too narrow.", "With spin–orbit coupling a gap in r²SCAN+U+rVV10 is usually too narrow, so it needn't be nearer the real one than the gap without.", "r²SCAN+U+rVV10 can choose the wrong magnetic order, or give one to a crystal that really has none."], "caution": "The crystal's structure or ground state is in some doubt; see the notes after the results.", "structure": {"cell": {"a": 14.621, "b": 8.515, "c": 6.887, "beta": 92.54}, "sites": [["Cd", "2a", 0, 0, 0], ["Fe", "4i", 0.174, 0, 0.6248], ["I", "4i", 0.1751, 0, 0.2517], ["I", "4i", 0.3383, 0, 0.7445], ["I", "8j", 0.0857, 0.2409, 0.7527]], "relaxed_in": "r²SCAN+U+rVV10 (U = 2.5 eV on Fe)", "starting_structure": "a guess, made by putting other elements into another crystal's structure, and relaxing or resizing it with learned potentials"}, "values": {"mean_charges_e": {"Cd": 0.9, "Fe": 1.14, "I": -0.4}, "mean_basin_volumes_Å3": {"Cd": 18.7, "Fe": 14.1, "I": 47.5}}, "ground_state": {"method": "r²SCAN+U+rVV10", "program": "our DFT code", "energy_above_hull_meV_per_atom": 84, "magnetic_order": "antiferromagnetic"}, "notes_on_the_results": {"notes": ["The remaining notes are on the crystal's structure and ground state.", "The crystal's relaxation moved far from the starting structure.", "The ground state's band edges weren't searched for again with spin–orbit coupling, so its gap with that may be too wide."]}, "run_times": {"this_property": ["Our DFT code, r²SCAN+U+rVV10 single point with Bader charges (22 atoms, 48 k-points, spin-polarised): 2.8 min on 16 vCPUs (Intel Xeon)."]}}